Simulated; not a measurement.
{"formula": "RbTl2Cu2F7", "space_group": "I4/mmm", "property": "magnetic ground state among collinear orders", "method": {"name": "r²SCAN", "program": "dft", "known_error": "On oxides and halides that come out as metals without a U in our tests, it told rightly whether a magnet has a net moment or is an antiferromagnet in 25 of 44, and gave moments to 32 of 38 that have no magnetic order. Its competing phases and elements may have used any of our builds. Put on one zero, their energies agreed within 0.13 meV per atom in nine of ten, but about one magnetic run in fifty ended in another state."}, "notes": ["The moments are spins alone, and a site's is that within a sphere whose radius is about 0.4 of its atom's shortest bond.", "A label such as F2 counts that element's sites, in the structure's order.", "The values with spin–orbit coupling rest on a further run, with no atom moved and the spins started along c. All the others leave it out.", "Without a U, r²SCAN can turn an insulating oxide or halide with moments into a metal.", "r²SCAN can give a metal moments that are too large, or that the real one lacks, and can choose the wrong order."], "caution": "Some of these results are doubtful; see the notes after them.", "structure": {"cell": {"a": 4.149, "c": 21.537}, "sites": [["Rb", "2a", 0, 0, 0], ["Tl", "4e", 0, 0, 0.1828], ["Cu", "4e", 0, 0, 0.4084], ["F", "2b", 0, 0, 0.5], ["F", "4e", 0, 0, 0.3203], ["F", "8g", 0, 0.5, 0.0922]], "relaxed_in": "r²SCAN", "starting_structure": "a calculated one from the Alexandria database"}, "values": {"magnetic_order": "antiferromagnetic", "kind_of_order_is_decided_in_this_method": true, "net_moment_μB_per_formula_unit": 0.0, "site_moments_μB": {"Cu": [0.74, -0.74], "F2": [0.07, -0.07], "F3": [0.06, -0.06]}, "with_spin_orbit": {"sizes_of_spin_moments_μB": {"Cu": 0.74}}, "without_it_on_the_same_k_points": {"sizes_of_spin_moments_μB": {"Cu": 0.74}}, "list_of_orders": [{"order": "the ground state's order (spins opposed in all of the Cu–Cu pairs at 3.97 Å, none at 4.14 Å and none at 7.45 Å)", "energy_meV_per_magnetic_atom": -16.7}, {"order": "spins opposed in all of the Cu–Cu pairs at 3.97 Å, none at 4.14 Å and all at 7.45 Å", "energy_meV_per_magnetic_atom": -16.5}, {"order": "parallel spins", "energy_meV_per_magnetic_atom": 0}, {"order": "spins opposed in none of the Cu–Cu pairs at 3.97 Å, none at 4.14 Å and all at 7.45 Å", "energy_meV_per_magnetic_atom": 0.4}, {"order": "spins opposed in all of the Cu–Cu pairs at 3.97 Å, all at 4.14 Å and half at 7.45 Å", "energy_meV_per_magnetic_atom": 22}]}, "ground_state": {"method": "r²SCAN", "program": "dft", "energy_above_hull_meV_per_atom": 25}, "notes_on_the_results": {"notes": ["By their coarse meshes of k-points, the list's energies can be several meV off.", "Spins are opposed in all of the Cu–Cu pairs at 3.94 Å and in none at 4.15 Å. The spins form (001) layers 3.9 to 6.8 Å apart, two up and two down. The pairs that F bridges at over 140° are Cu–F–Cu at 3.94 Å (180°), all opposed; and Cu–F–Cu at 4.15 Å (179°), all parallel.", "This is the lowest state found from nine collinear starts. The list's distances and energies, per Cu, are from rougher runs with fewer k-points, on the structure relaxed from parallel spins. With the two compared states relaxed and with the full k-points, this state lies 16.3 meV per Cu below parallel spins. The list leaves out further states, from +11.9 up.", "The Cu ions lie on a symmetry axis and, by a rough count from the net moment, may have their d level partly filled, and no run started from a Jahn–Teller distortion that alternates from ion to ion. So r²SCAN could have missed a gap that needs such a distortion, or an order of the orbitals or charges."]}}